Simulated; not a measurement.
{"formula": "RaCeCl4", "space_group": "C2/c", "property": "effective masses", "method": {"name": "r²SCAN+U without spin–orbit coupling or phonons, as the bare bands' conductivity masses, averaged over each edge's carriers at 300 K", "program": "The DFT code and BoltzTraP2 26.3.1", "known_error": "Our tests don't cover masses that fail their checks, or that are from a gap under 0.1 eV."}, "notes": ["Values are capped at 50 mₑ. A heavier mass is only rough, and the interpolation's noise can make it far too light.", "These masses can depend strongly on the U, and with the same U two codes differed by a quarter in one of our tests. Real carriers in such a crystal may hop as small polarons, which are left out.", "The remaining notes are on the crystal's structure and ground state.", "Nearly all the compounds of Ra from which the hull is built are copies of like elements' compounds, so a missing competing phase is likelier than usual.", "In our tests on UO₂, CeO₂ and CeF₃, the gap in r²SCAN+U was about 1 to 3 eV too narrow (against the measured gaps in Chen and Kaltsoyannis, J. Phys. Chem. C 126, 11426, 2022; Lukens et al., Chemical Science, 2023; and Itoh et al., Journal of Luminescence, 2009).", "r²SCAN+U can choose the wrong magnetic order, or give one to a crystal that really has none."], "caution": "Some of these results are doubtful; see the notes after them.", "structure": {"cell": {"a": 9.498, "b": 13.689, "c": 6.869, "beta": 122.25}, "sites": [["Ra", "4e", 0, 0.1382, 0.25], ["Ce", "4e", 0, 0.5041, 0.25], ["Cl", "8f", 0.1103, 0.3314, 0.5716], ["Cl", "8f", 0.2094, 0.0587, 0.7785]], "relaxed_in": "r²SCAN+U (U = 1 eV on Ce)", "starting_structure": "a guess, made by putting other elements into another crystal's structure, with its cell estimated from like compounds, by learned potentials and a fit to DFT's volumes"}, "values": {"electron_mass_mₑ": null, "hole_mass_mₑ": null}, "ground_state": {"method": "r²SCAN+U", "program": "dft", "energy_above_hull_meV_per_atom": 0, "magnetic_order": "antiferromagnetic", "kind_of_order_is_decided_in_this_method": false}, "notes_on_the_results": {"notes": ["Carrier masses, by BoltzTraP2 on the DFT code's bands in r²SCAN+U without spin–orbit coupling, whose gap is 0.08 eV. They are averaged over the carriers in all of a band edge's valleys at 300 K, with one relaxation time. The figures in these notes are only a guide, and aren't given as values.", "Electrons: 9.21 mₑ along c, 650 normal to the bc plane and 4900 along b, with a harmonic mean of 27.2. Their density-of-states mass, with all bands and valleys, is 13.3 mₑ. At the edge's own wavevector, the next band of its spin lies 0.81 eV higher. Among the states within 0.1 eV of the edge, that vertical distance falls to about 0.37 eV.", "Holes: 0.38 mₑ along c, 380 normal to the bc plane and 750 along b, with a harmonic mean of 1.15. Their density-of-states mass, with all bands and valleys, is 6.62 mₑ. At the edge's own wavevector, the next band of its spin lies 1.09 eV lower. Among the states within 0.1 eV of the edge, that vertical distance falls to about 0.89 eV.", "The magnetic cell is twice as large as the crystal's primitive cell. That folds the bands, so the next band can be the same one, brought from another wavevector.", "With a gap under 0.1 eV the masses are unsure, since a slight error in the levels could close it, or change a light mass greatly.", "The remaining notes are on the crystal's structure and ground state.", "The lowest calculated mixture of competing phases rests on the fitted energy of Ce, with which that metal's compounds are usually off by 0.1 eV for each of its atoms, and seldom by over 0.3. Alloys and other metal-rich compounds of Ce are left out in r²SCAN+U, and one of them might lower the mixture.", "The magnetic order is undecided, since the lowest states are too close to rank with confidence."]}, "run_times": {"this_property": ["r²SCAN+U single point with band energies, 5 runs (24 atoms, 144 k-points, spin-polarised): from 5.1 min (bands at 268 k-points) to 15 min (bands at 270 k-points) on 16 vCPUs, summing to 45 min.", "BoltzTraP2, band interpolation and Boltzmann transport (24 atoms, 6 bands, 556 irreducible k-points): 4 s on 4 vCPUs (Intel Xeon).", "Together these used 12 vCPU-hours."]}}